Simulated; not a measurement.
{"formula": "BiSb3Se6", "space_group": "P2_1/m", "property": "phonon spectrum", "method": {"name": "harmonic phonons by finite displacements in r²SCAN+rVV10", "program": "The DFT code for the forces and phonopy 4.13 for the interpolation, with our own scripts for the force constants and sums", "known_error": "In our tests of r²SCAN on insulators without moments, the highest optical frequency at Γ, without any longitudinal shift, was typically 1.3% from the measured one (91 crystals) and the entropy at 298 K 1.2% (62), with nine in ten within about 6 and 4%, but one soft polar mode was 30% too low."}, "notes": ["The force constants are from frozen waves at 8 distinct wavevectors, on a superlattice that is at least 8 Å across.", "The LO–TO splitting is from Born charges and ε∞ found by perturbation theory with r²SCAN.", "The optical frequencies at Γ are without the shift of the longitudinal modes.", "The sums over the modes are given whether or not the crystal survives to each temperature, and leave out anharmonicity and thermal expansion.", "An instability between the calculated wavevectors could be missed, as could a weak one to a uniform strain.", "The Debye temperature is that of a Debye spectrum with the same mean frequency, and can lie far from the usual one, which rests on the sound waves.", "The dispersion's lines are in the reciprocal axes of the conventional cell, and run from Γ up to the wave that doubles the primitive cell. A point with * is interpolated, which is least sure for the lowest branches, and can make a real mode imaginary. At ζ = 0 the longitudinal modes have their shift for that direction. On a superlattice under 10 Å across, a low mode with * can be off by half or more, as one was in our test of HfVGe. Here the interpolation may well make the lowest modes too soft.", "Wavevectors q are in the reciprocal axes of the conventional cell.", "The vibrations are calculated without spin–orbit coupling, which can shift them with such heavy atoms.", "The remaining notes are on the crystal's structure and ground state.", "The ground state's band edges weren't searched for again with spin–orbit coupling, so its gap with that may be too wide. The ground state's two gaps alone don't show whether spin–orbit coupling has inverted the bands.", "Without spin–orbit coupling, the gap in r²SCAN+rVV10 of a compound of Pb, Bi or Po can be far wider than the real one, as it is in PbTe and Bi₂Te₃.", "With spin–orbit coupling a gap in r²SCAN+rVV10 is usually too narrow, unless the bands are inverted, so it needn't be nearer the real one than the gap without."], "caution": "Some of these results are doubtful; see the notes after them.", "values": {"has_imaginary_modes": null, "highest_frequency_cm-1": 218, "optical_frequencies_at_gamma_cm-1": [21, 22, 26, 29, 36, 38, 42, 46, 49, 49, 53, 54, 54, 55, 64, 72, 74, 74, 82, 82, 84, 88, 88, 93, 97, 100, 102, 104, 108, 118, 120, 124, 124, 129, 130, 130, 131, 138, 138, 140, 143, 145, 147, 147, 155, 162, 169, 171, 172, 183, 190, 196, 197, 198, 205, 211, 213], "highest_longitudinal_frequency_at_gamma_cm-1": 215, "frequencies_at_zone_boundary_cm-1": {"q = (0, 0, 1/2)": [9, 12, 15, 20, 28, 31, 33, 34, 36, 40, 42, 43, 50, 52, 53, 56, 62, 62, 69, 70, 72, 80, 86, 86, 89, 92, 92, 98, 103, 103, 105, 119, 119, 120, 123, 125, 126, 129, 130, 131, 137, 138, 143, 143, 143, 146, 154, 156, 159, 165, 174, 179, 187, 190, 195, 197, 202, 209, 211, 214], "q = (1/2, 0, 1/2)": [10, 19, 19, 23, 26, 31, 36, 38, 39, 39, 46, 49, 52, 52, 55, 56, 60, 63, 64, 74, 80, 83, 84, 87, 87, 88, 93, 95, 104, 104, 113, 117, 119, 122, 124, 129, 130, 131, 132, 135, 137, 138, 143, 143, 146, 147, 149, 155, 158, 167, 168, 180, 185, 191, 195, 197, 201, 205, 211, 218], "q = (1/2, 0, 0)": [12, 15, 24, 25, 26, 27, 30, 32, 40, 42, 46, 48, 48, 51, 52, 57, 59, 63, 66, 71, 80, 80, 81, 84, 88, 93, 96, 97, 104, 106, 114, 115, 118, 119, 124, 129, 129, 129, 132, 137, 137, 142, 144, 144, 146, 146, 156, 157, 162, 167, 172, 179, 189, 189, 191, 198, 200, 205, 211, 215], "q = (0, 1/2, 0)": [30, 30, 44, 44, 49, 49, 51, 51, 56, 56, 57, 57, 65, 65, 68, 68, 74, 74, 78, 78, 85, 85, 93, 93, 95, 95, 99, 99, 102, 102, 108, 108, 117, 117, 126, 126, 130, 130, 131, 131, 139, 139, 144, 144, 148, 148, 152, 152, 156, 156, 162, 162, 173, 173, 174, 174, 198, 198, 204, 204], "q = (0, 1/2, 1/2)": [30, 30, 43, 43, 50, 50, 51, 51, 57, 57, 58, 58, 63, 63, 69, 69, 73, 73, 76, 76, 89, 89, 91, 91, 96, 96, 99, 99, 102, 102, 107, 107, 118, 118, 125, 125, 130, 130, 131, 131, 142, 142, 142, 142, 148, 148, 150, 150, 158, 158, 163, 163, 168, 168, 176, 176, 197, 197, 205, 205], "q = (1/2, 1/2, 1/2)": [34, 34, 43, 43, 45, 45, 50, 50, 56, 56, 59, 59, 67, 67, 69, 69, 73, 73, 78, 78, 86, 86, 91, 91, 97, 97, 99, 99, 102, 102, 114, 114, 117, 117, 124, 124, 129, 129, 131, 131, 138, 138, 146, 146, 146, 146, 151, 151, 156, 156, 163, 163, 169, 169, 176, 176, 196, 196, 206, 206], "q = (1/2, 1/2, 0)": [34, 34, 43, 43, 46, 46, 52, 52, 55, 55, 58, 58, 64, 64, 68, 68, 73, 73, 81, 81, 87, 87, 90, 90, 96, 96, 98, 98, 102, 102, 115, 115, 116, 116, 125, 125, 129, 129, 132, 132, 135, 135, 146, 146, 147, 147, 150, 150, 157, 157, 164, 164, 168, 168, 177, 177, 198, 198, 204, 204]}, "dispersion_cm-1": {"(ζ, 0, 0)": {"ζ = 0": [0, 0, 0, 21, 24, 26, 29, 36, 41, 46, 49, 49, 50, 53, 54, 54, 55, 64, 74, 74, 79, 82, 82, 84, 88, 90, 93, 98, 100, 104, 108, 118, 120, 124, 124, 129, 130, 130, 131, 138, 138, 140, 143, 144, 147, 147, 155, 157, 162, 169, 171, 178, 187, 190, 197, 197, 198, 208, 211, 213], "ζ = 1/4*": [8, 14, 18, 19, 25, 29, 30, 32, 40, 41, 48, 50, 50, 52, 54, 55, 59, 63, 68, 72, 78, 83, 84, 84, 89, 90, 92, 96, 104, 104, 111, 118, 119, 122, 124, 129, 129, 130, 132, 137, 138, 140, 143, 144, 146, 147, 155, 157, 162, 168, 172, 179, 187, 190, 194, 197, 199, 207, 211, 214], "ζ = 1/2": [12, 15, 24, 25, 26, 27, 30, 32, 40, 42, 46, 48, 48, 51, 52, 57, 59, 63, 66, 71, 80, 80, 81, 84, 88, 93, 96, 97, 104, 106, 114, 115, 118, 119, 124, 129, 129, 129, 132, 137, 137, 142, 144, 144, 146, 146, 156, 157, 162, 167, 172, 179, 189, 189, 191, 198, 200, 205, 211, 215]}, "(0, ζ, 0)": {"ζ = 0": [0, 0, 0, 21, 22, 26, 29, 36, 38, 42, 46, 49, 49, 53, 54, 54, 55, 64, 72, 74, 74, 82, 84, 88, 88, 93, 97, 100, 102, 104, 108, 113, 120, 124, 124, 127, 130, 130, 130, 138, 138, 140, 143, 145, 147, 147, 155, 162, 169, 171, 172, 178, 183, 190, 196, 197, 198, 205, 211, 213], "ζ = 1/4*": [12, 21, 23, 37, 38, 42, 45, 45, 52, 55, 58, 63, 64, 67, 70, 73, 76, 77, 80, 81, 85, 91, 93, 98, 99, 102, 103, 103, 108, 110, 113, 115, 115, 116, 120, 120, 124, 129, 129, 134, 135, 142, 143, 148, 149, 150, 153, 154, 159, 161, 162, 167, 172, 179, 180, 181, 196, 199, 205, 206], "ζ = 1/2": [30, 30, 44, 44, 49, 49, 51, 51, 56, 56, 57, 57, 65, 65, 68, 68, 74, 74, 78, 78, 85, 85, 93, 93, 95, 95, 99, 99, 102, 102, 108, 108, 117, 117, 126, 126, 130, 130, 131, 131, 139, 139, 144, 144, 148, 148, 152, 152, 156, 156, 162, 162, 173, 173, 174, 174, 198, 198, 204, 204]}, "(0, 0, ζ)": {"ζ = 0": [0, 0, 0, 21, 24, 26, 29, 36, 40, 42, 46, 49, 49, 53, 54, 54, 56, 64, 72, 74, 74, 82, 82, 84, 88, 88, 93, 100, 100, 104, 108, 116, 118, 120, 124, 124, 129, 130, 130, 131, 138, 138, 142, 143, 145, 147, 147, 155, 162, 170, 171, 176, 187, 190, 197, 198, 200, 209, 211, 214], "ζ = 1/4*": [5, 8, 15, 18, 25, 29, 31, 36, 38, 39, 44, 47, 49, 53, 54, 55, 58, 63, 71, 71, 73, 81, 84, 85, 89, 90, 93, 99, 101, 104, 106, 118, 119, 120, 123, 125, 128, 129, 130, 131, 137, 138, 142, 143, 144, 147, 150, 155, 161, 166, 173, 177, 187, 190, 196, 198, 201, 209, 211, 214], "ζ = 1/2": [9, 12, 15, 20, 28, 31, 33, 34, 36, 40, 42, 43, 50, 52, 53, 56, 62, 62, 69, 70, 72, 80, 86, 86, 89, 92, 92, 98, 103, 103, 105, 119, 119, 120, 123, 125, 126, 129, 130, 131, 137, 138, 143, 143, 143, 146, 154, 156, 159, 165, 174, 179, 187, 190, 195, 197, 202, 209, 211, 214]}}, "density_of_states": {"bin_width_cm-1": 20, "percent_of_modes": [2, 6, 13, 12, 12, 12, 12, 13, 8, 5, 4]}, "mean_frequency_cm-1": 110, "mean_frequency_by_element_cm-1": {"Bi": 65, "Sb": 100, "Se": 122}, "debye_temperature_of_the_mean_frequency_K": 210, "widest_gap_cm-1": 0, "zero_point_energy_meV_per_atom": 20.4, "vibrational_free_energy_meV_per_atom": {"50 K": 19, "100 K": 11, "200 K": -18, "298 K": -59, "600 K": -230, "1000 K": -515}, "vibrational_entropy_J_per_K_mol_atoms": {"50 K": 8.7, "100 K": 20.1, "200 K": 35.3, "298 K": 44.9, "600 K": 62.0, "1000 K": 74.7}, "isochoric_heat_capacity_J_per_K_mol_atoms": {"50 K": 12.4, "100 K": 19.9, "200 K": 23.5, "298 K": 24.3, "600 K": 24.8, "1000 K": 24.9}, "isochoric_specific_heat_at_298_K_J_per_g_K": 0.231, "mean_on_site_force_constant_N_per_m": {"Bi": 74, "Sb": 94, "Se": 78}, "rms_displacement_along_one_axis_at_298_K_Å": null, "rms_displacement_along_one_axis_at_0_K_Å": null, "rms_displacement_by_axis_at_298_K_Å": null}, "structure": {"cell": {"a": 11.912, "b": 4.034, "c": 12.282, "beta": 105.68}, "sites": [["Bi", "2e", 0.1757, 0.25, 0.4963], ["Sb", "2e", 0.3521, 0.25, 0.9323], ["Sb", "2e", 0.5865, 0.25, 0.6448], ["Sb", "2e", 0.9426, 0.25, 0.1678], ["Se", "2e", 0.1313, 0.25, 0.9836], ["Se", "2e", 0.2521, 0.25, 0.2946], ["Se", "2e", 0.5859, 0.25, 0.9066], ["Se", "2e", 0.6128, 0.25, 0.4397], ["Se", "2e", 0.7589, 0.25, 0.2428], ["Se", "2e", 0.975, 0.25, 0.6204]], "relaxed_in": "r²SCAN+rVV10", "starting_structure": "a calculated one from the Alexandria database"}, "ground_state": {"method": "r²SCAN+rVV10", "program": "dft", "energy_above_hull_meV_per_atom": 23, "magnetic_order": "none"}, "notes_on_the_results": {"notes": ["No mode is imaginary at the wavevectors that were calculated. Between them the interpolation dips to 12i cm⁻¹ in a few modes, which is probably its own error. Calculated directly at q = (0, 1/6, 0), where it gave 12i, the lowest mode is 14 cm⁻¹.", "The zone's boundary is listed only where a wave doubles the cell. The softest mode there has 47% of its kinetic energy on Se, 28% on Bi and 25% on Sb, and moves the atoms mostly along b.", "The spectrum has no gap wider than 6 cm⁻¹.", "The displacements are unsettled and may be far off, and the sums at 50 to 200 K are less sure than the rest, since they rest on the longest waves, which the interpolation makes too soft.", "A mode at Γ or on the zone's boundary is too soft, beside the calculation's noise, to be sure of its frequency or that it's real."]}, "run_times": {"this_property": ["r²SCAN+rVV10 single point, 42 runs (20 atoms): from 78 s to 12 min (both of those: 128 k-points) on 4 vCPUs, summing to 3.0 h.", "r²SCAN+rVV10 single point, 66 runs: from 7 s (40 atoms, 64 k-points) to 15 s (120 atoms, 18 k-points) on one H100 GPU, summing to 8.6 min.", "r²SCAN+rVV10 single point, 69 runs: from 66 s (40 atoms, 64 k-points) to 11 min (120 atoms, 18 k-points) on 16 vCPUs, summing to 3.8 h.", "r²SCAN DFPT permittivity and Born charges with their ground state (20 atoms, 48 k-points, 144-point k-mesh for the density and further k-points of its own for the field's response): 22 s on one H100 GPU.", "phonopy, phonon spectrum and thermal properties from given force constants (20 atoms): 4 s on 4 vCPUs (AMD EPYC).", "phonopy, phonon density of states from given force constants (20 atoms): 3 s on 4 vCPUs (AMD EPYC).", "phonopy, phonon dispersion from given force constants (20 atoms): 1 s on 4 vCPUs (AMD EPYC).", "Together these used 72 vCPU-hours and 9.0 min of an H100."]}}